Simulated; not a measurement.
{"molecule": "Ta(OH)4", "what": "The cross section and rate for the ionisation of tetrahydroxotantalum by electrons, with its polarisability, in the gas", "formula": "H4O4Ta", "ligands": {"OH": "hydroxo"}, "about": "Each species is calculated as one molecule in vacuum, in its lowest form found. Molecules are chosen to fill series, and some have never been made.", "series": ["The ions of M(OH)4, in the gas", "The ions of TaX4, in the gas", "The ions of TaF₄₋ₙ(OH)ₙ, in the gas", "The ions of TaCl₄₋ₙ(OH)ₙ, in the gas", "The ions of Ta(OH)ₙ, in the gas"], "method": {"structure": "The lowest form found of the neutral, a doublet, from starts that the learned potential OrbMol-v2 proposed. It was relaxed in ωB97X-D3(BJ), in PySCF.", "cross_section": "The binary-encounter-Bethe (BEB) model of Kim and Rudd (Phys. Rev. A 50, 3954), a formula with no fitted constant, on the binding and kinetic energies of Hartree–Fock orbitals from PySCF 2.15.1. Those are in def2-TZVP. The level with the largest share (99%) of the orbital that ωB97X-D3(BJ)'s ion lacks is moved to ωB97M-V's vertical ionisation energy, as is any that lies above that, and the others keep Hartree–Fock's energies, which are often too deep. The rates depend strongly on those levels, so they're rougher than the peak. It's the total over all the ions that a collision gives, but leaves out excitation followed by autoionisation. Orbitals of like energies are listed together. Atoms beyond Ne have that basis uncontracted, and SBKJC core potentials, after Huo and Kim (Chem. Phys. Lett. 319, 576). Ionisation from those cores is left out.", "on_G₀W₀'s_levels": "The same sum, on ωB97X-D3(BJ)'s orbitals in that basis, with their binding energies from PySCF's G₀W₀ (density-fitted, by analytic continuation), and with no level moved. Each estimates a band of the photoelectron spectrum, without spin–orbit coupling, though beyond about 20 eV a real band often breaks up into satellites. Levels that DFT puts deeper than 40 eV only keep DFT's energies, and are marked so. A level's make-up is Löwdin's, in the free atoms' orbitals. Each spin has levels of its own, which only roughly stand for the ion's multiplets.", "dipole_and_polarisability": "ωB97M-V without its VV10 term, in PySCF, with all electrons in x2c-TZVPPall and diffuse functions. The polarisability is the electronic part alone, from the dipole in small static fields."}, "checks_against_measurements": ["On 1 measured peak cross section of a transition metal's compound, BEB on Hartree–Fock's levels is off by 0.30 Å² (2.0%), but that is too few to judge. BEB on G₀W₀'s levels is off by 9.7%.", "The rates, and the cross sections away from the peak, aren't checked.", "On 23 measured first photoelectron bands of transition metals' compounds (mostly closed shells), G₀W₀ is off by a mean of 0.25 eV (2.6%) and at most 0.7 eV, which passes the limit of 5% that was set beforehand. Their deeper levels aren't checked.", "On 16 measured polarisabilities (of hydrides, halides, three metallocenes and OsO4), ωB97M-V is off by a mean of 0.31 Å³ (3.6%), which passes the limit of 6% that was set beforehand, as do its trends. It had no case like this one, so this counts as unchecked."], "vertical_ionisation_energy_eV": {"ωB97M-V": 6.92, "PBE0-D3(BJ)": 6.88, "r²SCAN-D4": 6.8, "B2GP-PLYP-D3(BJ)": 6.76, "CCSD(T)": 6.81}, "Hartree–Fock_orbitals_[binding_eV,kinetic_eV,electrons]": [[8.3, 44.4, 1, "moved to the ionisation energy"], [13.0, 60.9, 4], [13.6, 59.2, 4], [14.0, 56.4, 2], [14.5, 55.2, 4], [15.2, 51.6, 2], [17.6, 56.5, 4], [19.2, 50.9, 4], [35.0, 74.8, 6], [35.6, 72.5, 2], [49.0, 47.3, 1], [50.6, 46.1, 4], [51.3, 45.8, 1], [89.1, 36.0, 2], [559.0, 794.4, 8]], "BEB_cross_section_Å²": {"8 eV": 0.136, "10 eV": 0.388, "12 eV": 0.602, "15 eV": 1.24, "20 eV": 3.34, "30 eV": 6.79, "50 eV": 9.97, "70 eV": 11.1, "100 eV": 11.3, "200 eV": 9.69, "500 eV": 6.04, "1000 eV": 3.75}, "its_peak": {"eV": 92, "Å²": 11.4}, "BEB_rate_coefficient_for_Maxwellian_electrons_m³_per_s": {"kT = 2 eV": {"value": 4.4e-16, "with_the_methods'_highest_and_lowest_ionisation_energies": [4.4e-16, 4.9e-16]}, "kT = 3 eV": {"value": 2.4e-15, "with_the_methods'_highest_and_lowest_ionisation_energies": [2.4e-15, 2.6e-15]}, "kT = 5 eV": {"value": 1.3e-14, "with_the_methods'_highest_and_lowest_ionisation_energies": [1.3e-14, 1.4e-14]}, "kT = 10 eV": {"value": 6.9e-14, "with_the_methods'_highest_and_lowest_ionisation_energies": [6.9e-14, 7e-14]}}, "on_G₀W₀'s_levels": {"G₀W₀_levels_[binding_eV,kinetic_eV,electrons,make-up]": [[6.7, 42.6, 1, "62% Ta 5d, 20% Ta 6s"], [11.4, 62.8, 4, "98% O 2p"], [11.8, 61.3, 2, "97% O 2p"], [12.1, 59.2, 3, "94% O 2p"], [12.3, 55.4, 1, "84% O 2p"], [12.8, 55.1, 4, "80% O 2p"], [13.4, 51.0, 2, "76% O 2p, 22% Ta 5d"], [16.1, 58.8, 4, "74% O 2p"], [17.5, 52.2, 4, "68% O 2p"], [30.3, 74.9, 8, "74% O 2s"], [45.2, 46.3, 3, "96% Ta 5p", "DFT's"], [45.8, 46.1, 3, "96% Ta 5p", "DFT's"], [79.8, 36.5, 2, "98% Ta 5s", "DFT's"], [522.6, 793.8, 8, "100% O 1s", "DFT's"]], "BEB_cross_section_Å²": {"8 eV": 0.192, "10 eV": 0.47, "12 eV": 0.786, "15 eV": 2.27, "20 eV": 5.0, "30 eV": 8.86, "50 eV": 12.4, "70 eV": 13.5, "100 eV": 13.5, "200 eV": 11.4, "500 eV": 6.98, "1000 eV": 4.31}, "its_peak": {"eV": 86, "Å²": 13.6}, "BEB_rate_coefficient_for_Maxwellian_electrons_m³_per_s": {"kT = 2 eV": 6.4e-16, "kT = 3 eV": 3.6e-15, "kT = 5 eV": 2e-14, "kT = 10 eV": 9.3e-14}, "agreement": "Its first level, at 6.66 eV, is 4% below ωB97M-V's vertical ionisation energy without its spin–orbit shift. Its peak is 20% above that on Hartree–Fock's levels, and its rate at kT = 3 eV is 50% above theirs."}, "in_ωB97M-V": {"dipole_moment_D": 0.06, "mean_polarisability_Å³": 9.31}, "atoms_in_ωB97X-D3(BJ)_Å": "Ta 0.000 0.000 0.000; O 0.618 -0.459 -1.755; H 1.229 -1.115 -2.087; O 1.591 0.823 0.679; H 2.037 1.648 0.494; O -1.762 0.471 -0.585; H -2.388 1.145 -0.327; O -0.448 -0.840 1.663; H -0.848 -1.677 1.893", "run_times": ["ωB97X-D3(BJ) relaxations of a neutral species, with its vibrations, and its single points in four functionals and with spin–orbit coupling, and its ions at that structure, its Hartree–Fock orbitals and its dipole in small fields, in PySCF (9 atoms): 412 s on 8 vCPUs (AMD EPYC).", "ωB97X-D3(BJ) single points of a neutral and its cation, with the neutral's Hartree–Fock orbitals and G0W0 levels, in PySCF (9 atoms): 55 s on 4 vCPUs (Intel Xeon)."]}